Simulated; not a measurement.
{"formula": "CuCl", "space_group": "F-43m", "property": "relaxed structure and ground state", "method": {"name": "revPBE+D3", "program": "dft", "in_general": "The crystal is relaxed with density functional theory in a plane-wave PAW code, using revPBE+D3, with spin. That is revPBE, a GGA functional, with the D3(BJ) correction for dispersion forces. DFT starts from a learned potential's guess (PET-MAD or PET-OMat) where that lies near the starting structure, and from the starting structure too where the guess goes far. A few collinear magnetic orders are tried wherever a moment survives, and the relaxation keeps the starting symmetry unless such an order lowers it. All this is at 0 K, for perfectly ordered crystals, without zero-point energy, spin–orbit coupling or a Hubbard U."}, "structure": {"cell": {"a": 5.318}, "sites": [["Cu", "4a", 0, 0, 0], ["Cl", "4c", 0.25, 0.25, 0.25]], "relaxed_in": "revPBE+D3", "starting_structure": "a measured one from the Crystallography Open Database", "before_relaxation": {"space_group": "F-43m", "cell": {"a": 5.42}, "sites": [["Cu", "4a", 0, 0, 0], ["Cl", "4c", 0.25, 0.25, 0.25]]}}, "values": {"volume_Å3_per_atom": 18.8, "density_g_per_cm3": 4.37, "formation_energy_eV_per_atom": -0.292, "band_gap_eV": 0.74, "least_direct_gap_eV": 0.74, "magnetic_order": "none"}, "measured": ["Measured at an unlisted temperature: a = 5.420 Å (Hull and Keen, Physical Review B, 1994; COD 9013925). The relaxed volume is 5.5% smaller."], "notes_on_the_results": {"notes": ["Relaxed CuCl: space group F-43m, 2 atoms in the primitive cell, 18.80 Å³ per atom, 4.37 g/cm³", "Neighbours: Cu has 4 Cl at 2.30 Å [CuCl₄ tetrahedron]. Cl has 4 Cu at 2.30 Å. The shortest Cu–Cu distance is 3.76 Å.", "Formation energy: −0.292 eV per atom, from fcc Cu (space group Fm-3m) and Cl₂ molecules.", "Magnetism: no moments. No lower state came from starting with parallel or opposed spins.", "Band gap (revPBE+D3): 0.74 eV, direct, at Γ."]}, "run_times": {"this_calculation": ["revPBE+D3 single point, 6 runs: from 1 s (2 atoms, 6×6×6 k-mesh, spin-polarised) to 15 s (4 atoms, 256 k-points, spin-polarised, light settings) on 4 vCPUs (Intel Xeon), summing to 23 s.", "revPBE+D3 relaxation (2 atoms, 8×8×8 k-mesh, 4 steps): 5 s on 4 vCPUs (Intel Xeon).", "revPBE+D3 single point with band energies, 2 runs (2 atoms, 8×8×8 k-mesh): 1 s (bands at 108 k-points) and 1 s (bands at 2 k-points) on 4 vCPUs (Intel Xeon).", "s-dftd3, D3 dispersion energies at several volumes (2 atoms): 1 s on 4 vCPUs (AMD EPYC).", "Together these used 2.1 vCPU-minutes."]}}